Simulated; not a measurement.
{"formula": "BaCa(CO3)2", "space_group": "P321", "property": "surface energy and band edges", "of": {"face": "(0 0 0 1)", "termination": "half a plane of Ca, with CO3 at 0.86 Å beneath it as cut"}, "method": {"name": "r²SCAN on a slab, with HSE06 for the band edges that are marked so", "program": "dft", "known_error": "In our tests on ten faces, ionisation energies were on average 0.4 eV off in HSE06 and 0.8 in r²SCAN, and up to 1.1 and 1.7 too low (MgO), and seven faces' affinities 0.3 and 0.4 eV off on average, and up to 0.9 and 1.2; the surface energy is untested."}, "notes": ["The band edges are the crystal's own, and leave out the face's states in the gap.", "The cut leaves half of one plane on each side, and a face that ends in a whole plane can have very different values.", "The cut breaks 18.4 Ca–O (2.37 to 2.58 Å) bonds per nm², for the two new faces together.", "The slab is bare and stoichiometric. A learned potential (PET-OMat) chose its cut and starting positions, from which r²SCAN relaxed it, with its middle held. A reconstruction may have been missed.", "The remaining notes are on the crystal's structure and ground state.", "The gap in r²SCAN is typically 20 to 30% too narrow, by our tests."], "caution": "Some of these results are doubtful; see the notes after them.", "values": {"surface_energy_J_per_m2": 0.75, "ionisation_energy_eV": 5.16, "electron_affinity_eV": 0.38, "ionisation_energy_hse06_eV": 6.06, "electron_affinity_hse06_eV": -0.04, "filled_surface_states_above_valence_top_eV": 0.46, "tensile_surface_stress_averaged_over_directions_N_per_m": 0.1, "outer_atoms_move_out_from_slab_middle_A": {"Ca": {"least": -0.29, "greatest": 0.08}}}, "structure": {"cell": {"a": 8.69, "c": 6.125}, "sites": [["Ba", "3e", 0.3122, 0, 0], ["Ca", "3f", 0.6387, 0, 0.5], ["C", "2c", 0, 0, 0.2656], ["C", "2d", "1/3", "2/3", 0.1833], ["C", "2d", "1/3", "2/3", 0.6439], ["O", "6g", 0.0051, 0.8547, 0.2593], ["O", "6g", 0.1791, 0.6539, 0.1807], ["O", "6g", 0.1902, 0.5139, 0.6401]], "relaxed_in": "r²SCAN", "starting_structure": "a measured one from the Crystallography Open Database", "slab": {"atoms": 180, "thickness_A": 18.4, "surface_cell": {"a": 8.69, "b": 15.05, "gamma": 90.0}}}, "ground_state": {"method": "r²SCAN", "program": "dft", "energy_above_hull_meV_per_atom": 0, "magnetic_order": "none"}, "notes_on_the_results": {"notes": ["Relaxing moves O atoms by up to 2.4 Å, so the values are of a face that has rearranged, and may no longer end as it was cut."]}, "run_times": {"this_property": ["The learned potential PET-OMat, first guess at the structure, which DFT may not use (30 atoms): 9 s on 4 vCPUs (Intel Xeon).", "The learned potential PET-OMat, screening and relaxations of candidate slabs, 4 runs: from 5.7 min (at most 200 atoms, 1 face) to 21 min (at most 128 atoms, 12 faces) on 16 vCPUs (AMD EPYC), summing to 43 min.", "r²SCAN single point, 15 runs: from 20 s (60 atoms, 24 k-points) to 2.4 min (210 atoms, 4 k-points, cell with vacuum) on 16 vCPUs (AMD EPYC), summing to 17 min.", "r²SCAN single point, 4 runs: from 23 s (30 atoms, 36 k-points) to 48 s (30 atoms, 48 k-points) on 4 vCPUs (AMD EPYC), summing to 2.5 min.", "r²SCAN relaxation in a fixed cell, 6 runs (cell with vacuum): from 30 s (60 atoms, 6 k-points, 7 steps) to 4.5 min (210 atoms, 4 k-points, 7 steps) on 16 vCPUs (AMD EPYC), summing to 13 min.", "r²SCAN single point with band energies, 3 runs (cell with vacuum): from 88 s (90 atoms, 12 k-points, bands at 16 k-points) to 8.6 min (210 atoms, 4 k-points, bands at 14 k-points) on 16 vCPUs (AMD EPYC), summing to 17 min.", "r²SCAN single point with band energies, 2 runs (30 atoms, bands at 1 k-point): 17 s (18 k-points) and 23 s (36 k-points) on 4 vCPUs (AMD EPYC).", "HSE06 single point (30 atoms, 18 k-points): 16 s on 16 vCPUs (AMD EPYC).", "HSE06 single point, 3 runs (cell with vacuum): from 43 s (60 atoms, 4 k-points) to 3.6 min (150 atoms, 2 k-points) on 16 vCPUs (AMD EPYC), summing to 6.7 min.", "Together these used 26 vCPU-hours.", "These runs were for 5 cuts of its faces together."]}}